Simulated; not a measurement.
{"film": "Al3Sc", "face": "Al₃Sc(111)", "precursor": "ScI3", "co_reactants": ["Al(CH3)3", "H2"], "about": "A calculated cycle of thermal atomic layer deposition (ALD), in growth on one face of the film itself, so it says nothing of nucleation on another material. Its values are calculated, and use a measurement only where they say so. The precursor and the process may never have been tried, and volatility wasn't calculated. * marks an adsorbed species, (g) a gas and (s) a solid. Formulas show which atoms are joined, and no multiple bonds.", "caveat": "In rev-vdW-DF2's tests of this slab with Cl, CO and an adatom, a finer k-mesh than the energies' moved an energy of adsorption by up to 0.03 eV (2.3%), a wider cell (where the site was the same) by 0.04 eV (2.8%), and more held layers by 0.11 eV (7.6%), where the percentages are of those energies' mean size.", "series": ["Thermal ALD on Al₃Sc(111) with Al(CH3)3 and then H2, in which the metal's precursor changes", "Thermal ALD on Al₃Sc(111) from ScI3, in which the co-reactant changes", "Thermal ALD from ScI3 and Al(CH3)3 and then H2, in which the film or its face changes"], "conditions": "ScI3 at 10 Pa for 2 s, then Al(CH3)3 at 100 Pa for 10 s, then H2 at 100 Pa for 10 s, each followed by 5 s in vacuum. Single ScI3 units are in equilibrium with larger molecules, which are taken to land as such units with no barrier. Single Al(CH3)3 units are in equilibrium with larger molecules, which are taken to land as such units with no barrier.", "method": {"slab": "The slab was cut from the crystal at rev-vdW-DF2's lattice (a = 4.094 Å), and is 7.3 Å thick, with its lowest 50% of atoms held and Al and Sc outermost. In rev-vdW-DF2 it had the lowest surface energy of 9 endings of 5 low-index faces that aren't polar, each in its smallest cell, at chemical potentials midway between those of the film's equilibria with its two neighbouring solids.", "dft": "Plane-wave PAW DFT in our DFT code. Each adsorbed fragment and each step was calculated alone on a slab about 11 to 14 Å wide. Learned potentials proposed poses and paths, and rev-vdW-DF2 gave the structures and the adsorbates' harmonic vibrations. r²SCAN+rVV10, optB88-vdW and RPBE are single points on those. optB88-vdW is close kin to rev-vdW-DF2, so their agreement shows little. RPBE has no dispersion, and can leave a molecule unbound on those structures, which acts as a false barrier to its landing, so its kinetics means little for bulky precursors.", "network": "The steps were listed by rule: the loss of each ligand, the scissions of small fragments, chosen transfers of H and of ligands, and the ways to volatile products. A step outside that list may be faster. A metal complex or silane that any of our cycles doses is taken only in the pose in which it lands, even where a step makes it on the face. Some have a form that is lower by 0.2 to about 2 eV, so such a step can be far too slow. No step here joins C* to C2*, which can matter. The co-reactant by itself runs on all this cycle's steps, which depend on the precursor's ligands, so its own deposit, and whether growth counts as self-limited, can differ greatly between cycles on one face.", "rates": "Harmonic transition-state theory, on the adsorbates' own modes less a saddle's lowest, with those under 50 cm⁻¹ raised to that, and ideal gases with their full entropy. There's no tunnelling, and equivalent paths count once. Diffusion and a molecule's landing in its adsorbed state are assumed to have no barrier. An atom joins or leaves a solid, with no barrier, as a bare adatom. On a flat face a lone one usually lies well above the solid, so the last ligand may leave more easily at a real step or island. A metal atom can also do so with one of the face's O, as at a kink, and in a further run with one halogen. Either can give etching, which may or may not be real. Where DFT's layers of a compound film's own elements, or of Al or Zn, gather into islands, atoms also pass straight between those and the solids, which can speed etching as well as growth, though a step's values are a lone adatom's. Other atoms first have to leave theirs.", "simulation": "Our own mean-field rate equations, with 15 sites a nm² and nothing fitted to measurements, ran from the clean face for up to 100 cycles. Residues can go on building up for thousands, so even a growth that isn't marked as still changing may later fall, or stop. By-products never return, one with a metal, Si or B but no C or H leaves no faster than its vapour pressure in that functional allows (where it isn't also a reactant, and the calculated solids and 100 Pa of O2 can make it up; RPBE's is often many powers of ten above the others', and can give false etching), and the face keeps its structure. In a cycle, residues stay on top and block the face, and a solid that their chemical potentials favour is only noted. The precursor was also run by itself, on the steps that all its cycles on this face share, and once more with its metal's carbides, nitrides, oxides and phosphides free to grow and one atomic layer of the film within reach. Any carbon of its own can also become graphite, with no barrier, in a third such run, and in no other. In those three its own O, and its N except on a nitride, are crowded as its other fragments are. No other solid has a surface of its own, so the model can miss the growth of an oxide that ends a real window. The cycles ended sooner only where they repeated exactly, or were very slow to integrate. Any others are marked as still changing if their deposit varied by over 5% plus 0.005 atoms a nm² in the last 30, unless they swing. A swing's mean can depend on the time steps. The metal and each calculated compound of the film's two elements can grow, with no barrier to nucleation or to mixing, though a bare metal atom reaches a compound only through its pure solid, and one atomic layer of the earlier film can react in each cycle, or in the whole of a reactant's run by itself. Many windows rest on that depth. Bare foreign adatoms that are under 1e-20 a site name no solid, unless the face also holds islands of them, or bare carbon chains.", "crowding": "A fragment's binding weakens as in DFT's layers of it, or of one with the same two or more atoms other than H, and steeply beyond the densest, which a small cell can make too sharp for a large ligand. Any other, and NH3, is raised by the layer's spreading pressure times its van der Waals footprint, and if it's volatile by at most its binding. Any attraction in DFT's layers is left out, unless single atoms gather into islands. A gas with a calculated vapour pressure counts as volatile above 1e-4 Pa, a sharp switch that can itself start or stop the growth. Only this cycle's own layers lend their curves, so another cycle on this face may crowd the same fragment differently. A molecule that may lie on top of the layer takes almost no room, so one that evaporates slowly can pile up past a layer. A metal complex's saddle is raised as its reactants are, and any other by the mean of its two sides. There are no hydrogen bonds between unlike species, so NH3 and H2O are hindered too much. In 5678 of our rev-vdW-DF2 calculations of a fragment or a saddle in a layer of another, made after this rule was chosen, the mean rise was 0.52 eV, and 0.80 eV by this rule, whose mean error was 0.50 eV (77% of the rises' mean size). 40% of those layers were of O, CO, Cl or F, and 75% on pure metals. A full layer can jam, since a step's products need their whole size in it, which can give a false lack of growth. Growth can be very sensitive to those sizes: making one residue 7% smaller cut one cycle's a hundredfold, and giving fragments that differ only in H their own sizes, in place of one, moved some onsets by over 200 K, in several functionals alike. The model also assumes that H crowds only H, that bare metal atoms crowd only each other, that a co-reactant's own O, N, halogen, Si, B, Al or Zn species crowd only each other (but for O beside a halide or oxide precursor), and that all the rest crowd each other. In DFT's layers those groups do crowd each other. The assumption stands in for a real layer's defects and for reactions on top of it, so the groups' amounts can add up to more than a real face holds. One further run has a single group."}, "checks_against_measurements": ["This model missed our pass mark against published processes (70% of each outcome right, and temperatures within 50 K, better than guessing their median and 75% in order). So did an earlier version, whose cases guided its changes. It ran at its own doses, on flat faces, and is fitted to no case, but wasn't built blind to any. Growth counted, self-limited or not, at any temperature that the paper tried, unless one foreign solid stayed favoured. The figures are rev-vdW-DF2's. Its new cases are too few for a pass. Of 6 processes that grew the metal, it grew it in 3, but all of those are just old cases with one more dose. In 6 that grew an oxide or a nitride, it grew no metal, but nothing else either. For 7 precursors, its temperatures of decomposition were a mean 219 K from the published ones (42% of the absolute temperature; +162 K with its sign), or 120 K (23%; +40 K) if their carbon can become graphite, against 85 K for guessing their median. Many of the published ones are only upper bounds, and one is disputed. On the old cases, which are no test of the changes, it grew the metal in 19 of the 24 that did (RPBE in 4, and rev-vdW-DF2 in 2 if every adsorbate crowds every other), and wrongly in 3 of the 11 that didn't. It was off by 78 K (16%; +58 K) in 18 lowest reported temperatures of growth, against 47 K for guessing, and by 267 K (50%; +255 K) in 8 of decomposition, or 126 K (24%; +37 K) with graphite, against 86 K. Temperatures outside 50 to 650 °C count as those ends, and without graphite 9 of the 15 precursors didn't decompose below 650 °C. Most of the processes that grew the metal burn the ligands of Ru, Rh or Ir, and none confirms the model's growth from a chloride, or of a silicide or an aluminide.", "Every one was too far uphill in every method, so the methods' spread doesn't show this error. VASP repeated three of them in all but RPBE, and was a further 0.05 to 0.36 eV uphill (2% to 13% of the error). In rev-vdW-DF2, 93 differences between them of over 0.3 eV (5.1 on average) were 15% off, and 95% had the right sign. So rev-vdW-DF2 missed our pass mark (0.5 eV and 15%). For 3 that burn two precursors' ligands, the mean absolute error was 5.53 eV (8.9% of the mean size) in rev-vdW-DF2, 4.46 (7.1%) in r²SCAN+rVV10, 5.67 (9.1%) in optB88-vdW and 4.88 (7.8%) in RPBE. So rev-vdW-DF2 missed our pass mark (the same).", "Against 15 barriers of small molecules on Ru, Rh, Ir and NiAl, derived from measurements (three are those of functionals that match molecular beams, one of them RPBE), the mean absolute error was 0.41 eV (46% of the mean size) in rev-vdW-DF2, 0.50 (55%) in r²SCAN+rVV10, 0.35 (39%) in optB88-vdW and 0.16 (18%) in RPBE. On average rev-vdW-DF2 put the 7 from the gas 0.56 eV (77%) too low, the 5 splittings on the surface 0.29 eV (31%) too low and the 3 recombinations 0.28 eV (22%) too high. In rev-vdW-DF2, 29 differences between them of over 0.2 eV (0.87 on average) were 58% off, and 86% had the right sign. So rev-vdW-DF2 missed our pass mark (0.2 eV and 25%, with differences under 50% off and 85% right in sign). RPBE met it. Trends between faces are barely tested. No measured case had a halogen, a precursor or a large ligand, or was on Mo or a silicide.", "Against 9 binding energies of H, O and small molecules on Ru, Rh and Ir, derived from measurements, the mean absolute error was 0.33 eV (29% of the mean size) in rev-vdW-DF2, 0.49 (43%) in r²SCAN+rVV10, 0.33 (29%) in optB88-vdW and 0.29 (25%) in RPBE. In rev-vdW-DF2, all of them were too strong. RPBE's error is mostly that of NH₃ and two alkanes, which it binds too weakly or not at all. In rev-vdW-DF2, 7 differences between them of over 0.2 eV (0.61 on average) were 25% off, and 100% had the right sign. So rev-vdW-DF2 missed our pass mark (0.2 eV and 25%, with differences under 50% off and 85% right in sign). Trends between faces are barely tested. No measured case had a halogen, a precursor or a large ligand, or was on Mo or a compound."], "this_network": {"fragments": 46, "steps": {"with a saddle": 64, "with no saddle on their lowest proposed path": 8, "with an estimated top": 1, "dropped, since a fragment of theirs falls apart by itself": 1}, "layers": 10}, "how_steps_are_given": "Each functional's list is the reaction energy and the barrier (electronic, in eV), and log10 of the rate constant per second at 200, 300 and 400 °C. All are for the bare face, and count from reactants that lie apart, so crowding changes them. A rate is the constant times each reactant's coverage, and a landing's is for one site at its dose's pressure. The bonds and the prefactor are rev-vdW-DF2's, and the prefactor goes with the electronic barrier at 300 °C. The lists of fastest steps rank only scissions, chosen transfers and desorption, and not additions or most other reverse steps, which may be faster.", "cycle": {"simulation": "rev-vdW-DF2's at 275 °C", "outcome": "self-limited growth, with solid C favoured", "its last cycle's balance for each Sc atom, to two figures, without traces but with side reactions, which an endless supply of gas can make huge": "8.1 Al(CH3)3(g) + 0.55 [ScI3]2(g) → Al3Sc(s) + 0.092 Al(s) + 2 AlH(CH3)2(g) + 3 Al(CH3)2I(g) + 0.091 ScI3(g) + 3.5 C2H4(g) + 0.54 C2H2(g) + 0.52 H2(g) + 6.1 CH4(g)", "route": "One closed route along that cycle's net flows, for one unit of Al3Sc. Others run beside it, so its net reaction needn't be the balance.", "net": {"reaction": "6 Al(CH3)3(g) + 1/2 [ScI3]2(g) + 3 H2(g) → Al3Sc(s) + 3 Al(CH3)2I(g) + 3/2 C2H4(g) + 9 CH4(g)", "electronic energy, and free energy at 200, 300 and 400 °C with each gas at 1 bar, in eV": {"rev-vdW-DF2": [-4.68, -5.51, -5.8, -6.05], "r²SCAN+rVV10": [-4.82, -5.66, -5.94, -6.19], "optB88-vdW": [-4.03, -4.87, -5.15, -5.4], "RPBE": [-4.89, -5.72, -6.01, -6.26]}, "agreement": "The functionals agree on the sign at 300 °C, where they differ by up to 0.86 eV, or 15% of its mean size.", "by_other_methods": {"about": "Enthalpy at 298 K, partly from measurement. The gases and the solid's free atoms are in each method, in Gaussians, with rev-vdW-DF2's vibrations. The atoms condense by their elements' measured enthalpies of sublimation (CRC Handbook, 2000), and a compound forms from its elements in rev-vdW-DF2. It has no spin–orbit coupling, whose lowering of a heavy atom would put deposition further downhill. No rate or simulation uses it. Against the tabulated enthalpies of 12 reductions of gaseous halides and oxides by H₂, the mean absolute error was 0.46 eV (20% of the mean size) in ωB97M-V, 0.55 (23%) in ωB97M(2) and 0.35 (15%) in CCSD(T). So ωB97M-V missed our pass mark (0.5 eV and 15%). On the 26 reactions by which the slabs' methods were checked, the mean absolute error was 0.72 eV (21% of the mean size) in ωB97M-V, 0.85 (25%) in ωB97M(2) and 0.32 (9.4%) in CCSD(T). On the 3 that burn ligands, the mean absolute error was 1.68 eV (2.7% of the mean size) in ωB97M-V, 1.68 (2.7%) in ωB97M(2) and 0.32 (2.1%) in CCSD(T) (on the 1 that gave a value). No scored case had Rh or Ir.", "enthalpy_at_25_°C_eV": {"CCSD(T)": -4.01, "ωB97M-V": -3.91, "ωB97M(2)": -3.96}}}, "doses": [{"dose": "ScI3", "sum": "1/2 [ScI3]2(g) → ScI3*", "steps": [{"step": "[ScI3]2(g) → 2 ScI3*", "times": "1/2", "rev-vdW-DF2": [-5.33, 0.0, 3.4, 3.4, 3.1], "r²SCAN+rVV10": [-5.44, 0.0, 3.4, 3.4, 3.3], "optB88-vdW": [-5.37, 0.0, 3.4, 3.4, 3.2], "RPBE": [-3.04, 0.0, 3.3, 1.7, 0.0]}]}, {"dose": "Al(CH3)3", "sum": "6 Al(CH3)3(g) + ScI3* → Al3Sc(s) + 3 Al(CH3)2I(g) + 9 CH4(g) + 3/2 C2*", "steps": [{"step": "Al(CH3)3(g) → Al(CH3)3*", "times": "6", "rev-vdW-DF2": [-1.07, 0.0, 5.0, 4.9, 4.9], "r²SCAN+rVV10": [-1.15, 0.0, 5.0, 4.9, 4.9], "optB88-vdW": [-1.11, 0.0, 5.0, 4.9, 4.9], "RPBE": [-0.2, 0.0, 1.9, 1.7, 1.6]}, {"step": "Al(CH3)3* → Al(CH3)2* + CH3*", "times": "6", "rev-vdW-DF2": [-0.35, 0.21, 9.8, 10.2, 10.4], "r²SCAN+rVV10": [-0.42, 0.16, 10.3, 10.6, 10.8], "optB88-vdW": [-0.3, 0.25, 9.4, 9.8, 10.1], "RPBE": [-0.28, 0.3, 8.8, 9.4, 9.8], "bonds_at_the_saddle": "Al–C 2.40 Å", "log10_prefactor": 12.0}, {"step": "Al(CH3)2* → Al(CH3)* + CH3*", "times": "3", "rev-vdW-DF2": [0.06, 0.84, 3.7, 5.2, 6.3], "r²SCAN+rVV10": [-0.02, 0.79, 4.1, 5.6, 6.6], "optB88-vdW": [0.08, 0.87, 3.3, 4.9, 6.0], "RPBE": [0.09, 0.89, 3.2, 4.8, 5.9], "bonds_at_the_saddle": "Al–C 2.23 Å", "log10_prefactor": 12.6}, {"step": "Al(CH3)2* + ScI3* → Al(CH3)2I* + ScI2*", "note": "Its top is the highest of several saddles.", "rev-vdW-DF2": [0.99, 0.99, 2.6, 4.6, 5.9], "r²SCAN+rVV10": [1.05, 1.05, 2.0, 4.0, 5.5], "optB88-vdW": [0.98, 0.98, 2.7, 4.6, 6.0], "RPBE": [0.87, 0.87, 3.9, 5.6, 6.6], "bonds_at_the_saddle": "Sc–I 3.78 Å, Al–I 2.75 Å", "log10_prefactor": 13.2}, {"step": "Al(CH3)* → Al* + CH3*", "times": "3", "rev-vdW-DF2": [0.27, 1.21, 1.0, 3.1, 4.7], "r²SCAN+rVV10": [0.29, 1.36, -0.7, 1.8, 3.5], "optB88-vdW": [0.29, 1.19, 1.2, 3.3, 4.8], "RPBE": [0.53, 1.39, -0.9, 1.6, 3.3], "bonds_at_the_saddle": "Al–C 3.01 Å", "log10_prefactor": 13.8}, {"step": "CH3* → CH2* + H*", "times": "3", "rev-vdW-DF2": [-0.32, 0.99, 3.8, 5.4, 6.5], "r²SCAN+rVV10": [-0.38, 1.02, 3.5, 5.1, 6.3], "optB88-vdW": [-0.34, 1.04, 3.2, 4.9, 6.1], "RPBE": [-0.17, 1.11, 2.5, 4.3, 5.6], "bonds_at_the_saddle": "C–H 1.59 Å", "log10_prefactor": 14.1}, {"step": "CH2* → CH* + H*", "times": "3", "rev-vdW-DF2": [0.47, 1.29, 1.1, 3.2, 4.7], "r²SCAN+rVV10": [0.41, 1.38, 0.0, 2.3, 4.0], "optB88-vdW": [0.41, 1.29, 1.0, 3.2, 4.7], "RPBE": [0.58, 1.33, 0.6, 2.8, 4.4], "bonds_at_the_saddle": "C–H 1.71 Å", "log10_prefactor": 14.5}, {"step": "2 CH* → C2H2*", "times": "3/2", "rev-vdW-DF2": [-0.45, 0.61, 6.1, 7.3, 8.1], "r²SCAN+rVV10": [-0.24, 0.81, 3.9, 5.5, 6.5], "optB88-vdW": [-0.34, 0.67, 5.4, 6.7, 7.6], "RPBE": [-0.64, 0.54, 6.8, 7.9, 8.6], "bonds_at_the_saddle": "C–C 2.39 Å", "log10_prefactor": 12.6}, {"step": "C2H2* → CHC* + H*", "times": "3/2", "rev-vdW-DF2": [0.38, 1.45, -0.4, 2.0, 3.7], "r²SCAN+rVV10": [0.25, 1.52, -1.2, 1.4, 3.2], "optB88-vdW": [0.35, 1.47, -0.7, 1.8, 3.5], "RPBE": [0.59, 1.52, -1.3, 1.3, 3.1], "bonds_at_the_saddle": "C–H 1.57 Å", "log10_prefactor": 14.7}, {"step": "CHC* → C2* + H*", "times": "3/2", "rev-vdW-DF2": [-0.21, 0.88, 5.0, 6.4, 7.5], "r²SCAN+rVV10": [-0.19, 1.01, 3.7, 5.4, 6.5], "optB88-vdW": [-0.26, 0.89, 4.9, 6.4, 7.4], "RPBE": [-0.07, 0.99, 3.9, 5.5, 6.7], "bonds_at_the_saddle": "C–H 1.58 Å", "log10_prefactor": 14.2}, {"step": "Al(CH3)2I* → Al(CH3)2I(g)", "times": "3", "rev-vdW-DF2": [1.56, 1.56, 1.7, 4.5, 6.3], "r²SCAN+rVV10": [1.6, 1.6, 1.2, 4.0, 6.0], "optB88-vdW": [1.6, 1.6, 1.3, 4.1, 6.0], "RPBE": [0.63, 0.63, 11.6, 12.6, 13.1], "log10_prefactor": 18.2}, {"step": "ScI2* + CH3* → Sc(CH3)I2*", "times": "9", "rev-vdW-DF2": [-0.19, 0.4, 9.2, 9.8, 10.3], "r²SCAN+rVV10": [-0.16, 0.47, 8.4, 9.2, 9.8], "optB88-vdW": [-0.22, 0.4, 9.2, 9.9, 10.3], "RPBE": [-0.15, 0.47, 8.4, 9.2, 9.8], "bonds_at_the_saddle": "Sc–C 2.71 Å", "log10_prefactor": 13.3}, {"step": "Sc(CH3)I2* + H* → ScI2* + CH4*", "times": "9", "note": "Its top is the highest of several saddles.", "rev-vdW-DF2": [0.15, 0.82, 4.3, 5.9, 7.0], "r²SCAN+rVV10": [0.18, 0.89, 3.6, 5.3, 6.4], "optB88-vdW": [0.18, 0.88, 3.7, 5.4, 6.5], "RPBE": [-0.17, 0.77, 4.9, 6.3, 7.4], "bonds_at_the_saddle": "Sc–C 2.32 Å, C–H 1.60 Å", "log10_prefactor": 13.1}, {"step": "ScI2* → ScI* + I*", "rev-vdW-DF2": [0.78, 0.81, 3.8, 5.3, 6.4], "r²SCAN+rVV10": [0.83, 0.9, 2.8, 4.5, 5.7], "optB88-vdW": [0.82, 0.83, 3.7, 5.2, 6.3], "RPBE": [0.8, 0.83, 3.6, 5.2, 6.2], "bonds_at_the_saddle": "Sc–I 4.44 Å", "log10_prefactor": 12.5}, {"step": "ScI* → Sc* + I*", "note": "Its lowest proposed path had no saddle. Any further barrier is the height of a pose on that path over the lowest one.", "rev-vdW-DF2": [0.83, 0.87, 3.9, 5.6, 6.8], "r²SCAN+rVV10": [0.94, 1.0, 2.5, 4.5, 5.8], "optB88-vdW": [0.87, 0.9, 3.6, 5.4, 6.6], "RPBE": [0.92, 0.94, 3.1, 4.9, 6.2], "log10_prefactor": 13.2}, {"step": "Al(CH3)2* + I* → Al(CH3)2I*", "times": "2", "note": "Its lowest proposed path had no saddle. Any further barrier is the height of a pose on that path over the lowest one.", "rev-vdW-DF2": [0.35, 0.35, 9.3, 10.0, 10.5], "r²SCAN+rVV10": [0.41, 0.41, 8.7, 9.5, 10.1], "optB88-vdW": [0.3, 0.3, 9.8, 10.4, 10.9], "RPBE": [0.28, 0.28, 10.0, 10.5, 10.7], "log10_prefactor": 13.1}, {"step": "CH4* → CH4(g)", "times": "9", "rev-vdW-DF2": [0.19, 0.19, 11.5, 11.7, 11.8], "r²SCAN+rVV10": [0.2, 0.2, 11.3, 11.5, 11.7], "optB88-vdW": [0.21, 0.21, 11.3, 11.5, 11.6], "RPBE": [-0.1, 0.0, 13.0, 13.1, 13.1], "log10_prefactor": 13.3}, {"step": "Sc* → Sc(s)", "reaction_energy_eV": {"rev-vdW-DF2": -0.43, "r²SCAN+rVV10": -0.4, "optB88-vdW": -0.45, "RPBE": -0.41}}, {"step": "1/3 Sc(s) + Al* → 1/3 Al3Sc(s)", "times": "3", "reaction_energy_eV": {"rev-vdW-DF2": -0.69, "r²SCAN+rVV10": -0.7, "optB88-vdW": -0.63, "RPBE": -0.69}}]}, {"dose": "H2", "sum": "3 H2(g) + 3/2 C2* → 3/2 C2H4(g)", "steps": [{"step": "H2(g) → H2*", "times": "3", "rev-vdW-DF2": [-0.28, 0.0, 5.8, 5.7, 5.7], "r²SCAN+rVV10": [-0.3, 0.0, 5.8, 5.7, 5.7], "optB88-vdW": [-0.27, 0.0, 5.8, 5.7, 5.7], "RPBE": [-0.09, 0.0, 4.9, 5.0, 5.1]}, {"step": "H2* → 2 H*", "times": "3", "note": "Its top is the highest of several saddles.", "rev-vdW-DF2": [-0.59, 0.46, 8.2, 8.9, 9.3], "r²SCAN+rVV10": [-0.71, 0.43, 8.6, 9.2, 9.6], "optB88-vdW": [-0.6, 0.5, 7.8, 8.5, 9.1], "RPBE": [-0.52, 0.52, 7.7, 8.4, 8.9], "bonds_at_the_saddle": "H–H 1.01 Å", "log10_prefactor": 12.9}, {"step": "C2* + H* → CHC*", "times": "3/2", "rev-vdW-DF2": [0.21, 1.09, 1.6, 3.6, 5.0], "r²SCAN+rVV10": [0.19, 1.19, 0.6, 2.8, 4.3], "optB88-vdW": [0.26, 1.14, 1.1, 3.2, 4.7], "RPBE": [0.07, 1.06, 1.9, 3.9, 5.3], "bonds_at_the_saddle": "C–H 1.58 Å", "log10_prefactor": 13.2}, {"step": "CHC* + H* → CH2C*", "times": "3/2", "rev-vdW-DF2": [-0.2, 0.81, 4.9, 6.5, 7.6], "r²SCAN+rVV10": [-0.03, 0.98, 3.1, 5.0, 6.3], "optB88-vdW": [-0.19, 0.87, 4.3, 5.9, 7.1], "RPBE": [-0.46, 0.67, 6.5, 7.8, 8.7], "bonds_at_the_saddle": "C–H 1.57 Å", "log10_prefactor": 13.6}, {"step": "CH2C* + H* → CH3C*", "times": "3/2", "rev-vdW-DF2": [0.08, 0.71, 5.3, 6.6, 7.6], "r²SCAN+rVV10": [0.12, 0.8, 4.3, 5.8, 6.9], "optB88-vdW": [0.1, 0.75, 4.8, 6.2, 7.2], "RPBE": [0.05, 0.75, 4.9, 6.3, 7.2], "bonds_at_the_saddle": "C–H 1.71 Å", "log10_prefactor": 12.9}, {"step": "CH3C* + H* → CH3CH*", "times": "3/2", "rev-vdW-DF2": [-0.52, 0.75, 5.8, 7.2, 8.2], "r²SCAN+rVV10": [-0.6, 0.81, 5.1, 6.7, 7.8], "optB88-vdW": [-0.47, 0.8, 5.2, 6.7, 7.8], "RPBE": [-0.62, 0.66, 6.8, 8.0, 8.9], "bonds_at_the_saddle": "C–H 1.71 Å", "log10_prefactor": 13.8}, {"step": "CH3CH* → CH2CH* + H*", "times": "3/2", "rev-vdW-DF2": [0.54, 1.08, 3.3, 5.0, 6.2], "r²SCAN+rVV10": [0.58, 1.16, 2.4, 4.3, 5.6], "optB88-vdW": [0.53, 1.11, 3.0, 4.7, 6.0], "RPBE": [0.71, 1.17, 2.3, 4.2, 5.6], "bonds_at_the_saddle": "C–H 1.71 Å", "log10_prefactor": 14.5}, {"step": "CH2CH* + H* → C2H4*", "times": "3/2", "rev-vdW-DF2": [-0.2, 0.81, 4.3, 5.8, 6.9], "r²SCAN+rVV10": [-0.21, 0.88, 3.6, 5.2, 6.4], "optB88-vdW": [-0.18, 0.85, 3.9, 5.5, 6.6], "RPBE": [-0.33, 0.76, 4.8, 6.3, 7.3], "bonds_at_the_saddle": "C–H 1.74 Å", "log10_prefactor": 13.0}, {"step": "C2H4* → C2H4(g)", "times": "3/2", "rev-vdW-DF2": [0.99, 0.99, 6.5, 8.3, 9.5], "r²SCAN+rVV10": [1.14, 1.14, 4.9, 6.9, 8.3], "optB88-vdW": [0.96, 0.96, 6.8, 8.5, 9.7], "RPBE": [0.26, 0.26, 13.0, 13.1, 13.1], "log10_prefactor": 17.0}]}]}, "competing_reactions": {"fastest_steps_of_each_reactant_and_ligand": {"ScI3*": [{"step": "ScI3* → ScI2* + I*", "rev-vdW-DF2": [0.64, 0.69, 5.0, 6.3, 7.2], "r²SCAN+rVV10": [0.64, 0.75, 4.4, 5.8, 6.8], "optB88-vdW": [0.68, 0.71, 4.9, 6.2, 7.1], "RPBE": [0.59, 0.66, 5.3, 6.6, 7.4], "bonds_at_the_saddle": "Sc–I 4.48 Å", "log10_prefactor": 12.4}, {"step": "Al(CH3)3* + ScI3* → Al(CH3)3I* + ScI2*", "note": "Its top is the highest of several saddles.", "rev-vdW-DF2": [1.01, 1.01, 2.9, 4.9, 6.3], "r²SCAN+rVV10": [1.06, 1.06, 2.4, 4.5, 5.9], "optB88-vdW": [1.0, 1.0, 3.0, 5.0, 6.3], "RPBE": [0.82, 0.82, 5.0, 6.6, 7.5], "bonds_at_the_saddle": "Sc–I 3.80 Å, Al–I 2.90 Å", "log10_prefactor": 13.8}, {"step": "Al(CH3)2* + ScI3* → Al(CH3)2I* + ScI2*", "values": "as above"}, {"step": "ScI3* → ScI3(g)", "rev-vdW-DF2": [3.6, 3.6, -19.7, -13.2, -8.7], "r²SCAN+rVV10": [3.71, 3.71, -20.9, -14.2, -9.6], "optB88-vdW": [3.65, 3.65, -20.2, -13.7, -9.1], "RPBE": [2.21, 2.21, -4.9, -1.0, 1.7], "log10_prefactor": 18.4}], "Al(CH3)3*": [{"step": "Al(CH3)3* → Al(CH3)2* + CH3*", "values": "as above"}, {"step": "Al(CH3)3* → Al(CH3)3(g)", "rev-vdW-DF2": [1.07, 1.07, 6.8, 8.6, 9.9], "r²SCAN+rVV10": [1.15, 1.15, 5.9, 7.9, 9.3], "optB88-vdW": [1.11, 1.11, 6.4, 8.3, 9.6], "RPBE": [0.2, 0.2, 13.0, 13.1, 13.1], "log10_prefactor": 18.1}, {"step": "Al(CH3)3* + ScI3* → Al(CH3)3I* + ScI2*", "values": "as above"}], "H2*": [{"step": "H2* → H2(g)", "rev-vdW-DF2": [0.28, 0.28, 11.8, 12.1, 12.3], "r²SCAN+rVV10": [0.3, 0.3, 11.5, 11.9, 12.2], "optB88-vdW": [0.27, 0.27, 11.9, 12.2, 12.4], "RPBE": [0.09, 0.09, 13.0, 13.1, 13.1], "log10_prefactor": 14.6}, {"step": "H2* → 2 H*", "values": "as above"}, {"step": "H2* + I* → HI* + H*", "rev-vdW-DF2": [1.25, -3.0, -0.3, 1.6], "r²SCAN+rVV10": [1.27, 1.62, -3.4, -0.7, 1.3], "optB88-vdW": [1.25, 1.6, -3.3, -0.6, 1.4], "RPBE": [1.16, 1.54, -2.6, 0.0, 1.9], "bonds_at_the_saddle": "H–H 1.43 Å, H–I 1.75 Å", "log10_prefactor": 13.5}], "CH3*": [{"step": "CH3* → CH2* + H*", "values": "as above"}, {"step": "CH3* → CH3(g)", "rev-vdW-DF2": [2.17, 2.17, -5.7, -1.9, 0.8], "r²SCAN+rVV10": [2.07, 2.07, -4.6, -1.0, 1.6], "optB88-vdW": [2.15, 2.15, -5.4, -1.6, 1.0], "RPBE": [1.66, 1.66, -0.2, 2.7, 4.6], "log10_prefactor": 17.2}]}, "the_precursor_alone": {"about": "One dose and purge of the precursor on the clean face at 400 °C, in rev-vdW-DF2's simulation.", "gases_given_off_less_taken_up_per_nm2": {"ScI3(g)": -0.81, "[ScI3]2(g)": -0.71, "AlI(g)": 0.051}, "left_on_each_nm2": {"ScI3*": 2.2, "Al*": 0.24}, "one_of_its_routes": "ScI3(g) → ScI3*", "steps": [{"step": "ScI3(g) → ScI3*", "rev-vdW-DF2": [-3.6, 0.0, 0.7, 2.2, 3.2], "r²SCAN+rVV10": [-3.71, 0.0, 0.0, 1.7, 2.9], "optB88-vdW": [-3.65, 0.0, 0.3, 2.0, 3.0], "RPBE": [-2.21, 0.0, 3.1, 3.5, 3.5]}]}, "by_thermodynamics": {"about": "Each reactant's most favourable overall reaction by itself or with the film, whatever its rate, among the calculated solids and this network's gases, by rev-vdW-DF2's free energy at 300 °C.", "ScI3": {"reaction": "[ScI3]2(g) → 2 ScI3(s)", "electronic energy, and free energy at 200, 300 and 400 °C with each gas at 1 bar, in eV": {"rev-vdW-DF2": [-2.71, -1.58, -1.35, -1.13], "r²SCAN+rVV10": [-3.03, -1.89, -1.67, -1.45], "optB88-vdW": [-3.09, -1.95, -1.73, -1.51], "RPBE": [-0.22, 0.92, 1.15, 1.37]}, "agreement": "The functionals disagree on the sign at 300 °C, where they differ by up to 2.88 eV, or 195% of its mean size."}, "Al(CH3)3": {"reaction": "Al3Sc(s) + Al(CH3)3(g) → Al4C3(s) + ScH2(s) + 7/2 H2(g)", "electronic energy, and free energy at 200, 300 and 400 °C with each gas at 1 bar, in eV": {"rev-vdW-DF2": [-0.55, -2.01, -2.15, -2.3], "r²SCAN+rVV10": [-0.65, -2.11, -2.25, -2.4], "optB88-vdW": [-0.97, -2.43, -2.57, -2.72], "RPBE": [1.2, -0.26, -0.4, -0.55]}, "agreement": "The functionals agree on the sign at 300 °C, where they differ by up to 2.17 eV, or 118% of its mean size."}, "H2": "none"}, "decomposition_in_the_gas": {"method": "Single points in Gaussian bases in our DFT code, on PBE0-D3(BJ) structures, for the single steps that a search with the learned potential OrbMol-v2 found likeliest. Saddles have transition-state theory's rates, and bonds that break without one a ceiling, from rejoining at every collision. The rates are for 10 Pa of the vapour in 100 Pa of N2, and are forward ones alone, so less is lost where the products rejoin. Surfaces, chains and routes of several steps aren't counted, and can be far faster. Against 5 measured rates of silanes' and aluminium alkyls' eliminations at high pressure, the rates were off by a mean factor of 18.1 in ωB97M-V, 19.8 in PBE0-D3(BJ) and 86.0 in r²SCAN-D4. As free-energy barriers, in ωB97M-V, 8 differences between them of over 0.2 eV (0.68 on average) were 29% off, and 100% had the right sign. So ωB97M-V missed our pass mark (tenfold, with differences under 50% off and 85% right in sign). No transition metal's rate was checked, nor the slowing at low pressure. These rates aren't in the simulation.", "ScI3": {"no_result": "It isn't given here."}, "Al(CH3)3": {"fastest_at_400_°C": "Al(CH3)3 → Al(CH3)2 + CH3", "log10 of a ceiling on the calculated channels' forward rate per second at 200, 300 and 400 °C": {"ωB97M-V": [-21.6, -14.8, -9.9], "PBE0-D3(BJ)": [-18.9, -12.6, -8.1], "r²SCAN-D4": [-17.6, -11.4, -7.1], "ωB97M(2)": [-21.1, -14.3, -9.6], "CCSD(T)": [-20.3, -13.7, -9.0]}}, "H2": {"fastest_at_400_°C": "H2 → 2 H", "log10 of a ceiling on the calculated channels' forward rate per second at 200, 300 and 400 °C": {"ωB97M-V": [-39.8, -31.6, -25.8], "PBE0-D3(BJ)": [-38.0, -30.1, -24.5], "r²SCAN-D4": [-39.4, -31.3, -25.6], "ωB97M(2)": [-39.8, -31.6, -25.8], "CCSD(T)": [-40.2, -31.9, -26.1]}}}}, "simulated_growth": {"about": "Simulated every 25 °C. Growth is the metal's atoms a nm² in the last cycle, and counts from 0.15. It's unlimited, as in chemical vapour deposition, if it's over 30 or if a dose of the precursor by itself still deposits over a quarter as much after 200 to 1,900 s of it, on the shared steps, which lack any traps or routes that this cycle's add. That deposit may then still be changing, by tenfold or more. What one reactant deposits otherwise is named at about that share, and etching is a net loss of the metal. Such rates assume an endless supply of gas. Self-limited growth needn't be saturated, since the cycle may clear the residues that stop a reactant by itself. A window is where growth is self-limited, the metal's share of the deposit is within 9 at.% of the film's, the precursor doesn't go on depositing with its residues, and no foreign solid is named. One is named only if it's favoured at the end of every dose (in unlimited growth, of the precursor's), among the elements and the incomplete set of compounds, nearly all binary, that were calculated. The face also has to hold over one atom a nm² of each of its foreign elements, even if only in whole ligands, so a solid may be favoured within a window too. Of several, the one that gains most for each of its atoms is named, though another may be more stable. All four functionals put every checked deposition from a halide, a carbonyl or RuO4 too far uphill, by about half of its enthalpy's mean size, so a lack of growth, or etching, may be false even where they agree.", "doubt": "In rev-vdW-DF2 ScI3's dose is over 10,000 times its vapour pressure at 50 to 325 °C, so it would probably just condense there. The model doesn't let it, so any growth there may be false. Near or below the simulated amounts of C*, DFT's layers rebuild the face or react, so their saturation is unsure, and a real face may go on reacting.", "rev-vdW-DF2": {"outcomes": {"50 °C": "no growth of Al3Sc, with solid Sc4C3 favoured", "75 °C": "no growth of Al3Sc, with solid Al4C3 favoured", "100 to 175 °C": "no growth of Al3Sc, with solid C favoured", "200 °C": "self-limited growth, off the film's composition, with solid C favoured", "225 to 325 °C": "self-limited growth, with solid C favoured", "350 to 425 °C": "growth, with solid C favoured; the co-reactant by itself, from the clean face, goes on depositing its own metal", "450 °C": "growth, off the film's composition, with solid C favoured; the co-reactant by itself, from the clean face, goes on depositing its own metal", "475 °C": "growth, off the film's composition, with solid C favoured; a dose converts or removes nearly all of the main solid within reach, so the amounts may depend on that assumed depth; the co-reactant by itself, from the clean face, goes on depositing its own metal", "500 to 650 °C": "the cycles deposit an excess of the co-reactant's metal, off the film's composition, with solid C favoured; a dose converts or removes nearly all of the main solid within reach, so the amounts may depend on that assumed depth; the co-reactant by itself, from the clean face, goes on depositing its own metal"}, "°C": [100, 150, 200, 250, 300, 350, 400], "Sc in a cycle": [0, 0.037, 0.39, 0.93, 0.91, 0.66, 1.2], "Al in a cycle": [0.32, 0.11, 2.9, 3.9, 2.7, 2.0, 4.4], "Sc from the precursor alone": [0, 0, 0, 0, 0, 0, 0], "atoms from Al(CH3)3 alone, in one dose after a long exposure of the clean face": [0, 0, 0, 0, 0, 0.24, 0.6], "still_changing_in_the_last_cycle": "125 and 175 °C", "at_175_°C_where_the_cycles_give_no_growth": {"left_on_each_nm2": {"Al*": 14, "Al(CH3)*": 3.5, "ScI3*": 2.0, "C2H2*": 0.44}, "most_limiting_step": "Al(CH3)2I* → Al(CH3)2I(g), in the dose and purge of Al(CH3)3. Its barrier on the bare face is 1.56 eV. Made ten times faster both ways, it raises the growth a few cycles later from 0.14 to 0.34, the most of 22 tried that pile up no residue. Over the last 20 of 200 more cycles the mean growth is 0.32 with that haste, and 0.15 without."}}, "r²SCAN+rVV10": {"outcomes": {"50 °C": "no growth of Al3Sc, with solid ScH2 favoured", "75 °C": "no growth of Al3Sc, with solid Sc4C3 favoured", "100 to 125 °C": "no growth of Al3Sc, with solid Al4C3 favoured", "150 to 175 °C": "no growth of Al3Sc, with solid C favoured", "200 to 250 °C": "self-limited growth, off the film's composition, with solid C favoured", "275 to 375 °C": "growth, off the film's composition, with solid C favoured; the co-reactant by itself, from the clean face, goes on depositing its own metal", "400 to 500 °C": "the cycles deposit an excess of the co-reactant's metal, off the film's composition, with solid C favoured; the co-reactant by itself, from the clean face, goes on depositing its own metal", "525 to 650 °C": "the cycles deposit an excess of the co-reactant's metal, off the film's composition, with solid C favoured; a dose converts or removes nearly all of the main solid within reach, so the amounts may depend on that assumed depth; the co-reactant by itself, from the clean face, goes on depositing its own metal"}, "°C": [100, 150, 200, 250, 300, 350, 400], "Sc in a cycle": [0, 0.016, 0.24, 0.35, 0.77, 1.4, 1.6], "Al in a cycle": [0, 0.34, 1.5, 3.2, 4.9, 14, 73], "Sc from the precursor alone": [0, 0, 0, 0, 0, 0, 0], "atoms from Al(CH3)3 alone, in one dose after a long exposure of the clean face": [0, 0, 0, 0, 0.8, 7.5, 6.7], "still_changing_in_the_last_cycle": "125 °C", "at_175_°C_where_the_cycles_give_no_growth": {"left_on_each_nm2": {"Al*": 14, "Al(CH3)*": 3.6, "ScI3*": 2.0, "CH2*": 0.51}, "most_limiting_step": "Al(CH3)2I* → Al(CH3)2I(g), in the dose and purge of Al(CH3)3. Its barrier on the bare face is 1.60 eV. Made ten times faster both ways, it raises the growth a few cycles later from 0.089 to 0.22, the most of 23 tried that pile up no residue. Over the last 20 of 200 more cycles the mean growth is 0.18 with that haste, and 0.089 without."}}, "optB88-vdW": {"outcomes": {"50 °C": "no growth of Al3Sc, with solid ScH2 favoured", "75 to 125 °C": "no growth of Al3Sc, with solid Al4C3 favoured", "150 to 325 °C": "no growth of Al3Sc, with solid C favoured", "350 °C": "no growth of Al3Sc, with solid C favoured; the co-reactant by itself, from the clean face, goes on depositing its own metal", "375 to 450 °C": "growth, with solid C favoured; the co-reactant by itself, from the clean face, goes on depositing its own metal", "475 °C": "growth, off the film's composition, with solid C favoured; the co-reactant by itself, from the clean face, goes on depositing its own metal", "500 °C": "growth, off the film's composition, with solid C favoured; a dose converts or removes nearly all of the main solid within reach, so the amounts may depend on that assumed depth; the co-reactant by itself, from the clean face, goes on depositing its own metal", "525 to 650 °C": "the cycles deposit an excess of the co-reactant's metal, off the film's composition, with solid C favoured; a dose converts or removes nearly all of the main solid within reach, so the amounts may depend on that assumed depth; the co-reactant by itself, from the clean face, goes on depositing its own metal"}, "°C": [100, 150, 200, 250, 300, 350, 400], "Sc in a cycle": [0, 0.017, 0.14, 0.014, 0.016, 0.068, 0.89], "Al in a cycle": [0.058, 0.05, 0.41, 0.042, 0.049, 0.21, 3.1], "Sc from the precursor alone": [0, 0, 0, 0, 0, 0, 0], "atoms from Al(CH3)3 alone, in one dose after a long exposure of the clean face": [0, 0, 0, 0, 0, 0.17, 0.97], "still_changing_in_the_last_cycle": "100 °C", "at_350_°C_where_the_cycles_give_no_growth": {"left_on_each_nm2": {"Al*": 14, "C2*": 6.1, "C*": 1.2}, "most_limiting_step": "CH2CH* + H* → C2H4*, in the dose and purge of H2. Its barrier on the bare face is 0.85 eV. Made ten times faster both ways, it raises the growth a few cycles later from 0.068 to 0.18, the most of 21 tried that pile up no residue. Over the last 20 of 200 more cycles the mean growth is 0.18 with that haste, and 0.068 without."}}, "RPBE": {"outcomes": {"50 to 100 °C": "no growth of Al3Sc", "125 to 150 °C": "no growth of Al3Sc, with solid ScH2 favoured", "175 °C": "no growth of Al3Sc", "200 to 250 °C": "self-limited growth, off the film's composition", "275 °C": "no growth of Al3Sc", "300 °C": "no growth of Al3Sc; the co-reactant by itself, from the clean face, goes on depositing its own metal", "325 to 600 °C": "growth; the co-reactant by itself, from the clean face, goes on depositing its own metal", "625 °C": "growth, off the film's composition; a dose converts or removes nearly all of the main solid within reach, so the amounts may depend on that assumed depth; the co-reactant by itself, from the clean face, goes on depositing its own metal", "650 °C": "growth, off the film's composition; the co-reactant by itself, from the clean face, goes on depositing its own metal"}, "°C": [100, 150, 200, 250, 300, 350, 400], "Sc in a cycle": [0.0061, 0.058, 0.17, 0.18, 0.099, 0.25, 0.34], "Al in a cycle": [0, 0.028, 0.17, 0.33, 0.3, 0.74, 0.94], "Sc from the precursor alone": [0, 0, 0, 0, 0, 0, 0], "atoms from Al(CH3)3 alone, in one dose after a long exposure of the clean face": [0, -0.021, 0.0085, 0, 0.16, 0.92, 1.9], "still_changing_in_the_last_cycle": "150 °C", "earlier_cycles_that_did_grow_where_the_last_doesn't,_if_ten_or_more": {"175 °C": 36}, "at_175_°C_where_the_cycles_give_no_growth": {"left_on_each_nm2": {"ScI3*": 1.5, "ScI2*": 0.74, "Al(CH3)*": 0.11, "CH2*": 0.068}, "most_limiting_step": "Al(CH3)3* → Al(CH3)2* + CH3*, in the dose and purge of Al(CH3)3. Its barrier on the bare face is 0.30 eV. Made ten times faster both ways, it raises the growth a few cycles later from 0.12 to 0.26, the most of 14 tried that pile up no residue. Over the last 20 of 200 more cycles the mean growth is 0.25 with that haste, and 0.12 without."}}, "rev-vdW-DF2, if every adsorbate crowds every other": {"50 to 150 °C": "no growth of Al3Sc", "175 to 275 °C": "no growth of Al3Sc, with solid C favoured", "300 to 325 °C": "no growth of Al3Sc, with solid Sc2C3 favoured", "350 °C": "no growth of Al3Sc, with solid C favoured", "375 °C": "self-limited growth, with solid C favoured", "400 to 500 °C": "growth, with solid C favoured; the co-reactant by itself, from the clean face, goes on depositing its own metal", "525 to 600 °C": "growth, with solid C favoured; a dose converts or removes nearly all of the main solid within reach, so the amounts may depend on that assumed depth; the co-reactant by itself, from the clean face, goes on depositing its own metal", "625 to 650 °C": "growth; a dose converts or removes nearly all of the main solid within reach, so the amounts may depend on that assumed depth; the co-reactant by itself, from the clean face, goes on depositing its own metal"}, "rev-vdW-DF2, if a metal atom can join or leave the film with one halogen, as at a kink": {"50 °C": "no growth of Al3Sc, with solid Sc4C3 favoured", "75 °C": "no growth of Al3Sc, with solid Al4C3 favoured", "100 to 175 °C": "no growth of Al3Sc, with solid C favoured", "200 °C": "self-limited growth, off the film's composition, with solid C favoured", "225 to 325 °C": "self-limited growth, with solid C favoured", "350 to 425 °C": "growth, with solid C favoured; the co-reactant by itself, from the clean face, goes on depositing its own metal", "450 to 475 °C": "growth, off the film's composition, with solid C favoured; the co-reactant by itself, from the clean face, goes on depositing its own metal", "500 to 650 °C": "the cycles deposit an excess of the co-reactant's metal, off the film's composition, with solid C favoured; a dose converts or removes nearly all of the main solid within reach, so the amounts may depend on that assumed depth; the co-reactant by itself, from the clean face, goes on depositing its own metal"}}, "one_simulated_cycle": {"about": "Cycle 39 of rev-vdW-DF2's simulation at 275 °C, on each nm². Only the largest amounts are given.", "doses": [{"dose": "ScI3", "gases_given_off_less_taken_up": {"[ScI3]2(g)": -0.61, "ScI3(g)": 0.064}, "left_after_its_purge": {"Al*": 14, "C2*": 2.9, "ScI3*": 1.1, "C*": 0.74}, "change_in_solids": {"Al(s)": -0.12, "Al3Sc(s)": 0.021}}, {"dose": "Al(CH3)3", "gases_given_off_less_taken_up": {"Al(CH3)3(g)": -9.0, "H2(g)": 7.3, "CH4(g)": 6.8, "Al(CH3)2I(g)": 3.3, "AlH(CH3)2(g)": 2.2, "C2H2(g)": 0.53, "ScI3(g)": 0.037}, "left_after_its_purge": {"Al*": 13, "C2*": 6.7, "Al(CH3)*": 0.93, "C*": 0.38}, "change_in_solids": {"Al3Sc(s)": 1.1, "Al(s)": -0.15}}, {"dose": "H2", "gases_given_off_less_taken_up": {"H2(g)": -6.8, "C2H4(g)": 3.9, "C2H2(g)": 0.062, "Al(CH3)3(g)": 0.059, "CH4(g)": 0.024}, "left_after_its_purge": {"Al*": 14, "C*": 2.9, "C2*": 1.8}, "change_in_solids": {"Al(s)": 0.37}}]}, "simulated_window_up_to_400_°C": {"rev-vdW-DF2": "none", "r²SCAN+rVV10": "none", "optB88-vdW": "none", "RPBE": "none", "agreement": "No functional has one.", "rev-vdW-DF2, if every adsorbate crowds every other": "none", "rev-vdW-DF2, if a metal atom can join or leave the film with one halogen, as at a kink": "none", "self-limited growth, without the window's other conditions": {"rev-vdW-DF2": "200 to 325 °C", "r²SCAN+rVV10": "200 to 250 °C", "optB88-vdW": "none", "RPBE": "200 to 250 °C"}}}